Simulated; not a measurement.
{"material": "P6₃/mmc Hf(10-10) on P4/nmm InBi(001)", "family": "joints between two conductors", "design": {"substrate": "InBi", "film": "Hf", "fit": 1}, "method": "One abrupt interface between two stoichiometric slabs in vacuum, at 0 K, with the film strained to the substrate. Indices are on the axes of each space group's standard setting. Each crystal was relaxed beforehand in r²SCAN+rVV10 in VASP. The learned potential PET-MAD ranked its faces and endings, and with D3 chose the arrangement, and but for magnetic metals and some other magnets set the film's thinning and inner displacements and each slab's far face, which DFT holds as they are. r²SCAN+rVV10 in our DFT code (PAW, 480 eV, dipole correction) relaxed up to 6 Å on each side of the interface, and the same atoms of each slab alone, for up to three pairs of endings. The values are those of the pair with the highest work of separation less the cost of its two cuts, which is the potential's less what the bare slabs gain in DFT.", "check_against_measurements": {"summary": "The works were compared with published values for 30 pairs. The 6 pairs of solid elements, whose values rest on estimated surface energies, were 0.27 J/m² off (root mean square), but the 24 of a metal on a carbide, nitride or boride, mostly measured as liquid drops and then raised by 28% (the median by which the solid metals' calculated surface energies exceed their liquids' measured surface tensions), were 1.3 J/m² too high on average, and their differences hardly beat predicting none (1.15 against 1.26 J/m²). The work functions of 41 faces, nearly all of elements, were 0.31 eV off, and 0.11 eV too low on average. Works between other compounds, and the distance, are unchecked. About a fifth of the library was added after this comparison: most of its magnets, ordered alloys and semimetals, every crystal of over 24 atoms, and those with Pr, Nd or a noble gas.", "properties": {"work of separation": {"bar": "missed, with an error in a change of 1.18 J/m², against a bar of 0.45 and 1.44 for predicting no change", "least_change_taken_as_resolved": "1.45 J/m²"}, "contact potential": {"bar": "missed, with an error in a change of 0.41 eV, against a bar of 0.30 and 0.82 for predicting no change", "least_change_taken_as_resolved": "0.45 eV"}}}, "warnings": ["Nothing tests how far the two crystals would react in time, or whether this interface could be grown. Other faces, endings or oxygen contents can give very different values."], "caution": "Some of these results are doubtful; see the notes after them.", "substrate": {"formula": "InBi", "space_group": "P4/nmm", "lattice_lengths_A": [4.867, 4.867, 5.165], "face": "(001)", "cells_in_the_ending": 1, "outer_planes_before_relaxing": "Bi, In₂ at 1.9 Å", "on_the_relaxed_bare_face": "each element's outermost atom lies at a depth of 0.0 Å for Bi and 1.8 Å for In", "bare_work_function_eV": 4.45}, "film": {"formula": "Hf", "space_group": "P6_3/mmc", "lattice_lengths_A": [3.183, 3.183, 5.022], "face": "(10-10)", "cells_in_the_ending": 1, "outer_planes_before_relaxing": "Hf, Hf at 0.9 Å, Hf at 2.8 Å", "note": "The lattice lengths are the unstrained crystal's, and the bare levels the strained film's.", "bare_work_function_eV": 3.95}, "fit": "3 cells of Hf(10-10) on 2 of InBi(001), with [0001] along [100], in 47.4 Å² and 54 atoms; the film is strained by +1.9% and −3.1% in the plane and +0.0% along its normal", "values": {"work_of_separation_J_per_m2": 2.0, "shortest_distance_across_A": 2.89, "contact_potential_eV": -0.5}, "standard_errors": {}, "definitions": {"work_of_separation_J_per_m2": "The energy to part the interface into two relaxed slabs, with the film still strained.", "shortest_distance_across_A": "The shortest distance between an atom of the substrate and one of the film.", "contact_potential_eV": "The film's work function less the substrate's, on the bare faces that join."}, "search": ["the learned potential PET-MAD, with D3's dispersion, relaxed 32 placings, and has a work of separation of 2.10 J/m² for this one", "InBi ends, before relaxing and in one cell of its face, in Bi, In₂ at 1.9 Å", "Hf ends, before relaxing and in one cell of its face, in Hf, Hf at 0.9 Å, Hf at 2.8 Å"], "other_endings": [], "bonding": "shortest distance across 2.89 Å (Hf–Bi, the film's atom first); contacts within 1.17 times their covalent radii and 0.7 Å of both atoms' shortest: Hf–Bi 16.9 per nm² at 2.89–3.58 Å, Hf–In 6.3 per nm² at 3.05–3.13 Å", "structure": {"cell_A": [[4.867, 0.0, 0.0], [0.0, 9.735, 0.0], [0.0, 0.0, 40.96]], "symbols": "Bi In In Bi Bi In In Bi Bi In In Bi Bi In In Bi Bi In In Bi Bi In In Bi Hf Hf Hf Hf Hf Hf Hf Hf Hf Hf Hf Hf Hf Hf Hf Hf Hf Hf Hf Hf Hf Hf Hf Hf Hf Hf Hf Hf Hf Hf", "substrate_atoms": 24, "positions_from_the_learned_potential_A": [[0.01, 2.44, 6.57], [0.0, 0.0, 8.36], [2.45, 2.44, 8.35], [2.43, 0.0, 10.24], [0.0, 2.43, 11.56], [0.0, 0.0, 13.46], [2.43, 2.43, 13.46], [2.43, 0.0, 15.36], [0.55, 2.43, 17.11], [4.08, 9.57, 18.1], [2.74, 2.43, 19.14], [0.78, 0.07, 20.81], [0.01, 7.31, 6.57], [0.0, 4.87, 8.36], [2.45, 7.3, 8.35], [2.43, 4.87, 10.24], [0.0, 7.3, 11.56], [0.0, 4.87, 13.46], [2.43, 7.3, 13.46], [2.43, 4.87, 15.36], [0.99, 7.3, 17.27], [4.09, 5.03, 18.1], [2.72, 7.3, 19.74], [0.78, 4.8, 20.81], [0.72, 0.79, 34.39], [3.15, 8.9, 33.49], [0.71, 8.9, 31.69], [3.15, 7.28, 30.77], [0.72, 0.79, 28.92], [3.15, 8.91, 28.03], [0.72, 8.9, 26.15], [3.16, 7.28, 25.14], [0.7, 0.91, 23.57], [3.18, 8.88, 22.43], [0.72, 4.03, 34.39], [3.15, 2.41, 33.49], [0.71, 2.41, 31.69], [3.15, 0.79, 30.77], [0.72, 4.04, 28.92], [3.15, 2.42, 28.03], [0.71, 2.42, 26.27], [3.14, 0.83, 25.21], [0.71, 3.97, 23.57], [3.1, 2.44, 22.23], [0.72, 7.28, 34.39], [3.15, 5.66, 33.49], [0.71, 5.66, 31.69], [3.15, 4.04, 30.77], [0.72, 7.28, 28.92], [3.15, 5.66, 28.03], [0.72, 5.67, 26.15], [3.15, 3.99, 25.21], [0.74, 7.31, 23.33], [3.18, 5.72, 22.43]], "relaxed_positions_A": [[0.01, 2.44, 6.57], [0.0, 0.0, 8.36], [2.45, 2.44, 8.35], [2.43, 0.0, 10.24], [0.0, 2.43, 11.56], [0.0, 0.0, 13.46], [2.43, 2.43, 13.46], [2.43, 0.0, 15.36], [0.57, 2.43, 17.2], [3.98, 9.55, 18.09], [2.79, 2.43, 19.23], [0.79, 0.07, 20.8], [0.01, 7.31, 6.57], [0.0, 4.87, 8.36], [2.45, 7.3, 8.35], [2.43, 4.87, 10.24], [0.0, 7.3, 11.56], [0.0, 4.87, 13.46], [2.43, 7.3, 13.46], [2.43, 4.87, 15.36], [0.92, 7.3, 17.38], [3.98, 5.04, 18.09], [2.74, 7.3, 19.83], [0.79, 4.79, 20.8], [0.73, 0.8, 34.42], [3.17, 8.91, 33.52], [0.73, 8.91, 31.72], [3.16, 7.29, 30.8], [0.73, 0.8, 28.95], [3.16, 8.92, 28.07], [0.73, 8.91, 26.16], [3.17, 7.29, 25.2], [0.72, 0.92, 23.57], [3.2, 8.88, 22.49], [0.73, 4.04, 34.42], [3.17, 2.42, 33.52], [0.73, 2.42, 31.72], [3.16, 0.8, 30.8], [0.73, 4.05, 28.95], [3.16, 2.43, 28.07], [0.73, 2.42, 26.29], [3.16, 0.87, 25.25], [0.72, 3.94, 23.57], [3.13, 2.43, 22.26], [0.73, 7.29, 34.42], [3.17, 5.67, 33.52], [0.73, 5.67, 31.72], [3.16, 4.05, 30.8], [0.73, 7.29, 28.95], [3.16, 5.67, 28.07], [0.73, 5.68, 26.16], [3.16, 3.98, 25.25], [0.75, 7.3, 23.35], [3.2, 5.71, 22.49]], "largest_force_eV_per_A": 0.027}, "notes_on_the_results": {"warnings": ["The joined cell has rearranged, moving an atom of Bi in InBi by 1.7 Å, and another search could end elsewhere.", "The calculated cell of InBi differs in shape from its measured one by over 5%, so the fit and the strains may not be the real crystal's.", "In the joined cell, through much of the slab of InBi, some distances between neighbours have changed by about 0.4 Å beyond any strain, so it may no longer have the structure that is named."]}, "run_times": ["structure search with the learned potential PET-MAD and D3 (54 atoms): 67 s on 16 vCPUs (Intel Xeon).", "r²SCAN+rVV10 relaxation of a slab in our DFT code, 3 runs (24 to 54 atoms): 30 to 138 s each on 16 vCPUs (AMD EPYC).", "r²SCAN+rVV10 single point of a slab in our DFT code, 3 runs (24 to 54 atoms): 22 to 138 s each on 16 vCPUs (AMD EPYC)."]}